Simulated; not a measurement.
{"formula": "LiYF4", "space_group": "I4_1/a", "property": "the elastic constants, and the bulk, shear and Young's moduli", "method": {"name": "small strains, starting from the crystal as relaxed in r²SCAN+rVV10", "program": "our DFT code", "run_in": "r²SCAN+rVV10", "as_run": ["Our DFT code strained the relaxed crystal, in r²SCAN+rVV10."], "in_general": "The cell is strained slightly along each independent direction, its atoms are relaxed, and the elastic constants are read from the stresses, in the ground state's own method and magnetic order. The moduli are Hill's means for a dense polycrystal at 0 K. They say how a perfect crystal gives at first, and nothing of when it yields or breaks. Our DFT code, VASP or ABINIT gives the forces and stresses, and our own scripts fit the constants to them. Outside our DFT code they also relax the atoms, and they correct VASP's stress for its cutoff."}, "notes": ["Our DFT code strained the relaxed crystal, in r²SCAN+rVV10."], "values": {"bulk_modulus_in_GPa": 91, "shear_modulus_in_GPa": 33, "Young's_modulus_in_GPa": 89}, "structure": {"origin_choice": 2, "cell": {"a": 5.132, "c": 10.703}, "sites": [["Li", "4a", 0, 0.25, 0.125], ["Y", "4b", 0, 0.25, 0.625], ["F", "16f", 0.1634, 0.0293, 0.7938]], "relaxed_in": "r²SCAN+rVV10", "starting_structure": "a measured one from the Crystallography Open Database"}, "notes_on_the_results": {"notes": ["Elastic constants in GPa (atoms relaxed under strains of about 1%, x along a and y in the plane of a and b): C₁₁ = 129, C₁₂ = 60.5, C₁₃ = 67.8, C₃₃ = 177, C₄₄ = 41.0, C₆₆ = 22.4, C₁₆ = 13.9.", "A polycrystal, by Hill's mean: bulk modulus 90.7 GPa, shear modulus 33.1 GPa, Young's modulus 88.5 GPa, Poisson's ratio 0.34."]}, "run_times": {"this_calculation": ["Our DFT code, r²SCAN+rVV10 relaxation in a fixed cell for the elastic constants, 5 runs (12 atoms, 128 k-points): from 9 s (1 step) to 40 s (6 steps) on 16 vCPUs (AMD EPYC), summing to 2.2 min."]}}